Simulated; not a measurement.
{"formula": "CdBeO2", "space_group": "Pna2_1", "property": "large polarons", "method": {"name": "r²SCAN, by Fröhlich's model and Feynman's solution of it, from the band masses, the Born charges and the vibrations at Γ", "program": "dft", "known_error": "In our tests on six simple semiconductors and halides, the electrons' coupling lay within 20% of the value that follows from measurements in five (listed by Devreese, arXiv:cond-mat/0004497) and was half of it in CuCl (whose measured phonon we took from memory), and holes, edges of d or f bands and compounds of Pb, Bi or Po weren't tested."}, "notes": ["Masses are in electron masses, at the polar phonons' energy from each band edge, and α is the Fröhlich coupling. The model leaves out short-range forces, which can trap a carrier whatever its α.", "Here k is in the reciprocal vectors of the cell that is given.", "The remaining notes are on the crystal's structure and ground state.", "The gap of an oxide of Zn, Cd, In or tetravalent Sn in r²SCAN is often half the real one."], "caution": "Some of these results are doubtful; see the notes after them.", "structure": {"cell": {"a": 5.225, "b": 6.414, "c": 5.013}, "sites": [["Cd", "4a", 0.0908, 0.1221, 0], ["Be", "4a", 0.0632, 0.6252, 0.0069], ["O", "4a", 0.0272, 0.5759, 0.3282], ["O", "4a", 0.1252, 0.1712, 0.4382]], "relaxed_in": "r²SCAN", "starting_structure": "a calculated one from the Alexandria database"}, "values": {"electron_frohlich_coupling": 1.18, "electron_polaron_binding_meV": 85, "electron_polaron_mass_m_e": 0.42, "hole_frohlich_coupling": 3.06, "hole_polaron_binding_meV": 228, "hole_polaron_mass_m_e": 4.5, "mean_longitudinal_polar_phonon_meV": 71}, "ground_state": {"method": "r²SCAN", "program": "dft", "energy_above_hull_meV_per_atom": 90, "magnetic_order": "none"}, "notes_on_the_results": {"notes": ["ε∞ is 4.15 and ε₀ is 10.2, and 1/ε∞ − 1/ε₀, as a mean over directions, is 0.143. The longitudinal polar modes that screen most lie between 37 and 106 meV.", "Electrons, at Γ: the conductivity mass is 0.34, and α uses ⟨√m⟩² = 0.34. Summed over the polar modes, α is 1.18, and with a mean phonon of 71 meV the length √(ħ/2mω) is 12.6 Å. The polaron is bound by 85.4 meV, and its mass is 0.42.", "Holes, at the zone-boundary point k = (0, 0.5, 0.5): the conductivity mass is 1.9, and α uses ⟨√m⟩² = 2.3, over 2 bands. Summed over the polar modes, α is 3.06, and with a mean phonon of 71 meV the length √(ħ/2mω) is 4.9 Å. The polaron is bound by 228 meV, and its mass is 4.5. With the band's anisotropy, the coupling is taken to add to the polaron's mass as α = 3.74 would in a round band. The bands' mixing, which is left out, would make the polaron heavier. By direction and band, the masses run from about 0.82 to 8.3 or more, so one mass stands for them only roughly. So heavy a carrier, with so short a length, may really be a small polaron, which this model doesn't describe."]}, "run_times": {"this_property": ["r²SCAN DFPT Γ-point phonons, permittivity and Born charges with their ground state (16 atoms, 96 k-points, further k-points of its own for the field's response): 75 s on 16 vCPUs (Intel Xeon).", "r²SCAN single point with band energies, 3 runs (16 atoms, 72 k-points): from 21 s (bands at 10 k-points) to 46 s (bands at 56 k-points) on 4 vCPUs (Intel Xeon), summing to 1.9 min.", "Together these used 28 vCPU-minutes."]}}